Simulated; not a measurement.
{"material": "amorphous Ti₀.₇La₀.₃O₁.₈₅ on GaN", "family": "amorphous insulators on GaN and silicon carbide", "design": {"channel": "GaN", "host": "Ti", "guest": "La", "share": 0.3, "nitrogen": 0}, "what": "one periodic stack of amorphous Ti₀.₇La₀.₃O₁.₈₅ and GaN(0001), with two interfaces", "formula": "Ga120La12Ti28H18N120O83", "method": "Quenched from the melt with the learned potential PET-MAD, and partly relaxed in r²SCAN with the channel's inner planes held. The barriers use this stack's line-up, HSE06 edges for the channel, and dielectric-dependent PBE0 edges for the vibrating glass. The channel is two mirrored halves, whose backs are capped with hydrogen and face each other across a gap.", "check_against_measurements": {"summary": "Barriers for holes were compared with 18 photoemission values from three groups, mostly of simple oxides on GaN. A change of insulator within one group's values was 0.63 eV off, against 1.03 eV for predicting no change, but among the metal oxides alone it was hardly better than predicting no change. Barriers for electrons failed the same check (1.6 eV off, no better than no change), and oxynitrides, the interface's own dipole and the other properties are unchecked.", "properties": {"barrier for holes": {"bar": "missed, with an error in a change of 0.63 eV, where 0.5 was allowed and predicting no change gives 1.03", "least_change_taken_as_resolved": "0.65 eV"}}, "failed": {"barrier for electrons": "an error in a change of 1.63 eV, against a bar of 0.50 and 1.60 for predicting no change"}}, "known_limit": "Against 12 measured cases on GaN and SiC, ten of this method's conduction edges were within about 0.8 eV, as often high as low. MgO's was about 3 eV too low, and that of an oxide of Al and Ti 1.5 eV too high. So a change in the barrier for electrons between insulators was no better than predicting none.", "caveats": ["By our own rule, a cell is partly crystallised if its cations' strongest Bragg peak is over half a perfect crystal's. Glassy ones have 0.15 to 0.4 of it, and some lie between.", "The hybrid's gaps of these glasses can miss those of real films by about 2 eV either way. Silica's is 9.9 eV against a measured 8.9 (Afanas'ev and Stesmans, 2000), and MgO's barriers on GaN are 2.3 eV for holes and 0.1 for electrons, against a measured 1.2 and 2.8 (Supardan and colleagues, 2019)."], "against_photoemission": "This very pair wasn't compared. In the check's TiO₂ on GaN, the insulator's conduction edge over the channel's valence edge is 0.53 eV above one group's measured value, and the barrier for holes is 0.34 eV above one group's measured value. This design may miss by another amount.", "quench_ps": 13.8, "partly_crystallised": false, "strongest_bragg_peak_of_the_cations": 0.259, "barriers_ev": {"electrons": 0.683, "holes": 1.136}, "r2scan_gap_at_one_k_point_ev": 2.365, "largest_force_left_ev_angstrom": 0.279, "structure_from_learned_potential": {"lattice_angstrom": [[9.567, 5.524, 0.0], [-9.567, 5.524, 0.0], [0.0, 0.0, 46.731]], "sites_fractional": [["Ga", 0.998, 0.4967, 0.601], ["Ga", 0.1642, 0.8299, 0.6], ["Ga", 0.9982, 0.9967, 0.6004], ["Ga", 0.1648, 0.3329, 0.5974], ["Ga", 0.3312, 0.6647, 0.5978], ["Ga", 0.3294, 0.1666, 0.5981], ["Ga", 0.4984, 0.4991, 0.5994], ["Ga", 0.6637, 0.8373, 0.6031], ["Ga", 0.4973, 0.0048, 0.5989], ["Ga", 0.6622, 0.3342, 0.6031], ["Ga", 0.8295, 0.6692, 0.6004], ["Ga", 0.8391, 0.1667, 0.6002], ["N", 0.1631, 0.6631, 0.5865], ["N", 0.328, 0.9979, 0.5858], ["N", 0.1615, 0.1642, 0.5859], ["N", 0.3333, 0.4994, 0.5851], ["N", 0.4975, 0.8365, 0.5871], ["N", 0.4997, 0.3332, 0.5863], ["N", 0.6632, 0.6699, 0.5875], ["N", 0.8319, 0.9966, 0.5868], ["N", 0.6701, 0.1707, 0.5884], ["N", 0.8297, 0.4994, 0.5888], ["N", 0.9983, 0.8311, 0.5863], ["N", 0.9993, 0.3343, 0.5852], ["Ga", 0.1657, 0.6659, 0.5447], ["Ga", 0.3322, 0.9991, 0.5443], ["Ga", 0.1654, 0.1658, 0.5443], ["Ga", 0.3337, 0.4998, 0.5439], ["Ga", 0.5007, 0.834, 0.545], ["Ga", 0.5008, 0.3336, 0.5447], ["Ga", 0.6664, 0.6679, 0.5453], ["Ga", 0.8331, 0.9991, 0.5452], ["Ga", 0.6679, 0.1682, 0.5454], ["Ga", 0.8327, 0.4996, 0.5458], ["Ga", 0.9998, 0.8332, 0.5448], ["Ga", 0.9997, 0.3336, 0.5442], ["N", 0.0, 0.5, 0.5311], ["N", 0.1667, 0.8333, 0.5311], ["N", 0.0, 0.0, 0.5311], ["N", 0.1667, 0.3333, 0.5311], ["N", 0.3333, 0.6667, 0.5311], ["N", 0.3333, 0.1667, 0.5311], ["N", 0.5, 0.5, 0.5311], ["N", 0.6667, 0.8333, 0.5311], ["N", 0.5, 0.0, 0.5311], ["N", 0.6667, 0.3333, 0.5311], ["N", 0.8333, 0.6667, 0.5311], ["N", 0.8333, 0.1667, 0.5311], ["Ga", 0.0, 0.5, 0.4892], ["Ga", 0.1667, 0.8333, 0.4892], ["Ga", 0.0, 0.0, 0.4892], ["Ga", 0.1667, 0.3333, 0.4892], ["Ga", 0.3333, 0.6667, 0.4892], ["Ga", 0.3333, 0.1667, 0.4892], ["Ga", 0.5, 0.5, 0.4892], ["Ga", 0.6667, 0.8333, 0.4892], ["Ga", 0.5, 0.0, 0.4892], ["Ga", 0.6667, 0.3333, 0.4892], ["Ga", 0.8333, 0.6667, 0.4892], ["Ga", 0.8333, 0.1667, 0.4892], ["N", 0.1667, 0.6667, 0.4756], ["N", 0.3333, 1.0, 0.4756], ["N", 0.1667, 0.1667, 0.4756], ["N", 0.3333, 0.5, 0.4756], ["N", 0.5, 0.8333, 0.4756], ["N", 0.5, 0.3333, 0.4756], ["N", 0.6667, 0.6667, 0.4756], ["N", 0.8333, 1.0, 0.4756], ["N", 0.6667, 0.1667, 0.4756], ["N", 0.8333, 0.5, 0.4756], ["N", 0.0, 0.8333, 0.4756], ["N", 1.0, 0.3333, 0.4756], ["Ga", 0.1667, 0.6667, 0.4337], ["Ga", 0.3333, 1.0, 0.4337], ["Ga", 0.1667, 0.1667, 0.4337], ["Ga", 0.3333, 0.5, 0.4337], ["Ga", 0.5, 0.8333, 0.4337], ["Ga", 0.5, 0.3333, 0.4337], ["Ga", 0.6667, 0.6667, 0.4337], ["Ga", 0.8333, 1.0, 0.4337], ["Ga", 0.6667, 0.1667, 0.4337], ["Ga", 0.8333, 0.5, 0.4337], ["Ga", 0.0, 0.8333, 0.4337], ["Ga", 1.0, 0.3333, 0.4337], ["N", 0.0, 0.5, 0.42], ["N", 0.1667, 0.8333, 0.42], ["N", 0.0, 0.0, 0.42], ["N", 0.1667, 0.3333, 0.42], ["N", 0.3333, 0.6667, 0.42], ["N", 0.3333, 0.1667, 0.42], ["N", 0.5, 0.5, 0.42], ["N", 0.6667, 0.8333, 0.42], ["N", 0.5, 0.0, 0.42], ["N", 0.6667, 0.3333, 0.42], ["N", 0.8333, 0.6667, 0.42], ["N", 0.8333, 0.1667, 0.42], ["Ga", 0.0, 0.5, 0.3781], ["Ga", 0.1667, 0.8333, 0.3781], ["Ga", 0.0, 0.0, 0.3781], ["Ga", 0.1667, 0.3333, 0.3781], ["Ga", 0.3333, 0.6667, 0.3781], ["Ga", 0.3333, 0.1667, 0.3781], ["Ga", 0.5, 0.5, 0.3781], ["Ga", 0.6667, 0.8333, 0.3781], ["Ga", 0.5, 0.0, 0.3781], ["Ga", 0.6667, 0.3333, 0.3781], ["Ga", 0.8333, 0.6667, 0.3781], ["Ga", 0.8333, 0.1667, 0.3781], ["N", 0.1667, 0.6667, 0.3644], ["N", 0.3333, 1.0, 0.3644], ["N", 0.1667, 0.1667, 0.3644], ["N", 0.3333, 0.5, 0.3644], ["N", 0.5, 0.8333, 0.3644], ["N", 0.5, 0.3333, 0.3644], ["N", 0.6667, 0.6667, 0.3644], ["N", 0.8333, 1.0, 0.3644], ["N", 0.6667, 0.1667, 0.3644], ["N", 0.8333, 0.5, 0.3644], ["N", 0.0, 0.8333, 0.3644], ["N", 1.0, 0.3333, 0.3644], ["H", 0.3333, 1.0, 0.3426], ["H", 0.1667, 0.1667, 0.3426], ["H", 0.3333, 0.5, 0.3426], ["H", 0.5, 0.8333, 0.3426], ["H", 0.6667, 0.6667, 0.3426], ["H", 0.6667, 0.1667, 0.3426], ["H", 0.8333, 0.5, 0.3426], ["H", 0.0, 0.8333, 0.3426], ["H", 1.0, 0.3333, 0.3426], ["Ga", 0.9963, 0.4971, 0.0005], ["Ga", 0.1644, 0.8294, 0.0004], ["Ga", 0.9944, 0.9954, 0.0007], ["Ga", 0.1613, 0.3312, 0.9999], ["Ga", 0.3307, 0.6674, 0.9998], ["Ga", 0.3295, 0.1653, 0.0005], ["Ga", 0.4975, 0.4966, 0.9987], ["Ga", 0.6594, 0.8346, 0.0015], ["Ga", 0.4985, 0.0011, 0.0007], ["Ga", 0.6626, 0.3314, 0.0009], ["Ga", 0.8337, 0.6609, 0.0011], ["Ga", 0.8314, 0.1677, 0.9987], ["N", 0.1631, 0.6636, 0.0138], ["N", 0.3304, 0.9983, 0.0138], ["N", 0.1618, 0.1649, 0.0137], ["N", 0.3317, 0.4996, 0.0122], ["N", 0.4938, 0.8325, 0.0149], ["N", 0.4957, 0.3312, 0.0139], ["N", 0.6651, 0.6664, 0.0124], ["N", 0.83, 0.0001, 0.0131], ["N", 0.6656, 0.1663, 0.014], ["N", 0.8298, 0.4946, 0.0148], ["N", 0.9977, 0.8297, 0.0143], ["N", 0.9962, 0.3318, 0.0142], ["Ga", 0.1663, 0.6663, 0.0556], ["Ga", 0.3332, 0.9998, 0.0555], ["Ga", 0.1662, 0.1667, 0.0555], ["Ga", 0.3333, 0.5, 0.0549], ["Ga", 0.4989, 0.8333, 0.0561], ["Ga", 0.4996, 0.3332, 0.0556], ["Ga", 0.6664, 0.6663, 0.0551], ["Ga", 0.8333, 0.0008, 0.0554], ["Ga", 0.6671, 0.1668, 0.0555], ["Ga", 0.8331, 0.499, 0.056], ["Ga", 0.0, 0.8329, 0.0558], ["Ga", 0.9993, 0.333, 0.0556], ["N", 0.0, 0.5, 0.0693], ["N", 0.1667, 0.8333, 0.0693], ["N", 0.0, 0.0, 0.0693], ["N", 0.1667, 0.3333, 0.0693], ["N", 0.3333, 0.6667, 0.0693], ["N", 0.3333, 0.1667, 0.0693], ["N", 0.5, 0.5, 0.0693], ["N", 0.6667, 0.8333, 0.0693], ["N", 0.5, 0.0, 0.0693], ["N", 0.6667, 0.3333, 0.0693], ["N", 0.8333, 0.6667, 0.0693], ["N", 0.8333, 0.1667, 0.0693], ["Ga", 0.0, 0.5, 0.1112], ["Ga", 0.1667, 0.8333, 0.1112], ["Ga", 0.0, 0.0, 0.1112], ["Ga", 0.1667, 0.3333, 0.1112], ["Ga", 0.3333, 0.6667, 0.1112], ["Ga", 0.3333, 0.1667, 0.1112], ["Ga", 0.5, 0.5, 0.1112], ["Ga", 0.6667, 0.8333, 0.1112], ["Ga", 0.5, 0.0, 0.1112], ["Ga", 0.6667, 0.3333, 0.1112], ["Ga", 0.8333, 0.6667, 0.1112], ["Ga", 0.8333, 0.1667, 0.1112], ["N", 0.1667, 0.6667, 0.1249], ["N", 0.3333, 1.0, 0.1249], ["N", 0.1667, 0.1667, 0.1249], ["N", 0.3333, 0.5, 0.1249], ["N", 0.5, 0.8333, 0.1249], ["N", 0.5, 0.3333, 0.1249], ["N", 0.6667, 0.6667, 0.1249], ["N", 0.8333, 1.0, 0.1249], ["N", 0.6667, 0.1667, 0.1249], ["N", 0.8333, 0.5, 0.1249], ["N", 0.0, 0.8333, 0.1249], ["N", 1.0, 0.3333, 0.1249], ["Ga", 0.1667, 0.6667, 0.1667], ["Ga", 0.3333, 1.0, 0.1667], ["Ga", 0.1667, 0.1667, 0.1667], ["Ga", 0.3333, 0.5, 0.1667], ["Ga", 0.5, 0.8333, 0.1667], ["Ga", 0.5, 0.3333, 0.1667], ["Ga", 0.6667, 0.6667, 0.1667], ["Ga", 0.8333, 1.0, 0.1667], ["Ga", 0.6667, 0.1667, 0.1667], ["Ga", 0.8333, 0.5, 0.1667], ["Ga", 0.0, 0.8333, 0.1667], ["Ga", 1.0, 0.3333, 0.1667], ["N", 0.0, 0.5, 0.1804], ["N", 0.1667, 0.8333, 0.1804], ["N", 0.0, 0.0, 0.1804], ["N", 0.1667, 0.3333, 0.1804], ["N", 0.3333, 0.6667, 0.1804], ["N", 0.3333, 0.1667, 0.1804], ["N", 0.5, 0.5, 0.1804], ["N", 0.6667, 0.8333, 0.1804], ["N", 0.5, 0.0, 0.1804], ["N", 0.6667, 0.3333, 0.1804], ["N", 0.8333, 0.6667, 0.1804], ["N", 0.8333, 0.1667, 0.1804], ["Ga", 0.0, 0.5, 0.2223], ["Ga", 0.1667, 0.8333, 0.2223], ["Ga", 0.0, 0.0, 0.2223], ["Ga", 0.1667, 0.3333, 0.2223], ["Ga", 0.3333, 0.6667, 0.2223], ["Ga", 0.3333, 0.1667, 0.2223], ["Ga", 0.5, 0.5, 0.2223], ["Ga", 0.6667, 0.8333, 0.2223], ["Ga", 0.5, 0.0, 0.2223], ["Ga", 0.6667, 0.3333, 0.2223], ["Ga", 0.8333, 0.6667, 0.2223], ["Ga", 0.8333, 0.1667, 0.2223], ["N", 0.1667, 0.6667, 0.236], ["N", 0.3333, 1.0, 0.236], ["N", 0.1667, 0.1667, 0.236], ["N", 0.3333, 0.5, 0.236], ["N", 0.5, 0.8333, 0.236], ["N", 0.5, 0.3333, 0.236], ["N", 0.6667, 0.6667, 0.236], ["N", 0.8333, 1.0, 0.236], ["N", 0.6667, 0.1667, 0.236], ["N", 0.8333, 0.5, 0.236], ["N", 0.0, 0.8333, 0.236], ["N", 1.0, 0.3333, 0.236], ["H", 0.3333, 1.0, 0.2578], ["H", 0.1667, 0.1667, 0.2578], ["H", 0.3333, 0.5, 0.2578], ["H", 0.5, 0.8333, 0.2578], ["H", 0.6667, 0.6667, 0.2578], ["H", 0.6667, 0.1667, 0.2578], ["H", 0.8333, 0.5, 0.2578], ["H", 0.0, 0.8333, 0.2578], ["H", 1.0, 0.3333, 0.2578], ["La", 0.9629, 0.7581, 0.8705], ["La", 0.7508, 0.9907, 0.8758], ["O", 0.622, 0.2012, 0.7731], ["O", 0.7211, 0.5009, 0.7633], ["O", 0.6749, 0.4921, 0.9177], ["O", 0.0776, 0.2873, 0.8054], ["O", 0.8715, 0.2472, 0.6876], ["O", 0.3547, 0.5833, 0.7974], ["O", 0.6203, 0.0167, 0.9139], ["O", 0.3876, 0.6985, 0.8489], ["Ti", 0.7638, 0.3721, 0.8444], ["Ti", 0.0053, 0.3132, 0.9352], ["O", 0.1711, 0.9684, 0.8078], ["O", 0.6519, 0.8342, 0.8308], ["O", 0.8917, 0.8594, 0.7805], ["O", 0.8385, 0.7352, 0.8289], ["O", 0.9976, 0.6497, 0.916], ["O", 0.3294, 0.7018, 0.9605], ["O", 0.9921, 0.6975, 0.781], ["Ti", 0.2845, 0.5003, 0.7189], ["O", 0.3527, 0.0999, 0.7416], ["La", 0.3964, 0.0125, 0.8809], ["O", 0.9942, 0.9673, 0.9615], ["O", 0.1136, 0.8553, 0.7394], ["O", 0.7939, 0.4689, 0.8105], ["O", 0.0946, 0.9446, 0.6868], ["Ti", 0.4861, 0.1699, 0.661], ["O", 0.4487, 0.6141, 0.7441], ["O", 0.5243, 0.1976, 0.9159], ["Ti", 0.4952, 0.8466, 0.9383], ["Ti", 0.8533, 0.5063, 0.9357], ["O", 0.7516, 0.423, 0.7039], ["O", 0.6218, 0.33, 0.6436], ["O", 0.3236, 0.1677, 0.6372], ["O", 0.126, 0.3268, 0.9614], ["O", 0.8334, 0.6282, 0.9622], ["La", 0.3517, 0.5474, 0.8879], ["O", 0.3179, 0.8064, 0.9137], ["O", 0.3396, 0.6507, 0.6378], ["Ti", 0.1934, 0.1949, 0.8922], ["O", 0.4314, 0.3174, 0.783], ["O", 0.605, 0.8518, 0.7002], ["O", 0.4762, 0.0294, 0.6381], ["O", 0.3374, 0.1453, 0.6877], ["Ti", 0.0805, 0.9135, 0.7754], ["O", 0.9416, 0.0245, 0.8412], ["O", 0.9982, 0.5069, 0.9604], ["Ti", 0.3317, 0.2445, 0.7488], ["O", 0.5778, 0.1322, 0.6906], ["O", 0.3234, 0.8016, 0.7966], ["O", 0.1517, 0.0137, 0.909], ["Ti", 0.5083, 0.6411, 0.8222], ["O", 0.4858, 0.3948, 0.7289], ["O", 0.3014, 0.8552, 0.7016], ["O", 0.4716, 0.5116, 0.8467], ["O", 0.5382, 0.8578, 0.7622], ["Ti", 0.0169, 0.3361, 0.6603], ["La", 0.6662, 0.5459, 0.678], ["La", 0.9702, 0.5923, 0.7341], ["O", 0.5311, 0.7412, 0.9117], ["O", 0.5233, 0.0143, 0.9613], ["La", 0.4468, 0.8466, 0.6684], ["O", 0.8739, 0.3312, 0.7409], ["O", 0.0243, 0.2006, 0.9092], ["O", 0.5801, 0.2553, 0.8281], ["Ti", 0.359, 0.6946, 0.7685], ["O", 0.7018, 0.6896, 0.7277], ["O", 0.6538, 0.3257, 0.9607], ["Ti", 0.2457, 0.7065, 0.8316], ["O", 0.8976, 0.1735, 0.6374], ["O", 0.1759, 0.4713, 0.685], ["O", 0.0817, 0.1859, 0.6805], ["O", 0.5627, 0.0113, 0.8543], ["O", 0.7983, 0.0429, 0.7934], ["O", 0.3096, 0.1493, 0.9609], ["Ti", 0.0034, 0.7906, 0.6595], ["La", 0.574, 0.0112, 0.8048], ["O", 0.0154, 0.9767, 0.6403], ["Ti", 0.6619, 0.1747, 0.9366], ["La", 0.2357, 0.1996, 0.8193], ["Ti", 0.657, 0.839, 0.7348], ["O", 0.8221, 0.9966, 0.7305], ["O", 0.2027, 0.8076, 0.8548], ["Ti", 0.2461, 0.9686, 0.7128], ["O", 0.4858, 0.4977, 0.6392], ["O", 0.9928, 0.4569, 0.6397], ["La", 0.9711, 0.1936, 0.7588], ["O", 0.1823, 0.3478, 0.6373], ["O", 0.6263, 0.8337, 0.9624], ["Ti", 0.1714, 0.6688, 0.9339], ["O", 0.827, 0.3332, 0.9195], ["O", 0.5048, 0.4775, 0.9594], ["O", 0.8257, 0.8353, 0.8932], ["O", 0.1445, 0.7968, 0.6394], ["Ti", 0.8218, 0.6495, 0.7953], ["O", 0.9323, 0.6744, 0.6894], ["O", 0.6215, 0.6284, 0.7906], ["Ti", 0.7477, 0.2665, 0.7107], ["Ti", 0.334, 0.5017, 0.6554], ["Ti", 0.0431, 0.3398, 0.8388], ["Ti", 0.6154, 0.3339, 0.7903], ["Ti", 0.1744, 0.1113, 0.6648], ["O", 0.8317, 0.1883, 0.9591], ["Ti", 0.8291, 0.9165, 0.8137], ["O", 0.6587, 0.8706, 0.6415], ["O", 0.1687, 0.3151, 0.8621], ["O", 0.8546, 0.264, 0.8477], ["Ti", 0.5175, 0.3552, 0.9338], ["O", 0.3502, 0.33, 0.9094], ["O", 0.1653, 0.8346, 0.96], ["La", 0.8354, 0.0065, 0.6746], ["O", 0.4289, 0.5497, 0.6896], ["O", 0.8172, 0.509, 0.8676], ["O", 0.0999, 0.5245, 0.8365], ["O", 0.1456, 0.1165, 0.7672], ["La", 0.726, 0.7281, 0.9345], ["O", 0.2176, 0.333, 0.735], ["O", 0.8285, 0.6875, 0.6402], ["O", 0.2705, 0.1392, 0.8641], ["Ti", 0.5837, 0.5485, 0.7513], ["O", 0.2112, 0.5969, 0.7419], ["O", 0.15, 0.5087, 0.9169], ["Ti", 0.1568, 0.9912, 0.947]]}, "structure_after_r2scan": {"lattice_angstrom": [[9.567, 5.524, 0.0], [-9.567, 5.524, 0.0], [0.0, 0.0, 46.731]], "sites_fractional": [["Ga", 0.0025, 0.498, 0.6021], ["Ga", 0.1688, 0.8317, 0.5998], ["Ga", 0.0028, 0.9996, 0.6012], ["Ga", 0.1691, 0.3331, 0.5993], ["Ga", 0.3334, 0.6646, 0.5968], ["Ga", 0.3338, 0.1669, 0.6006], ["Ga", 0.5022, 0.4999, 0.6006], ["Ga", 0.6678, 0.8377, 0.6029], ["Ga", 0.5045, 0.0088, 0.5996], ["Ga", 0.6677, 0.3372, 0.6024], ["Ga", 0.8357, 0.6726, 0.6008], ["Ga", 0.843, 0.1694, 0.6008], ["N", 0.1655, 0.6641, 0.5863], ["N", 0.3343, 0.0007, 0.5866], ["N", 0.1676, 0.1658, 0.5868], ["N", 0.3366, 0.4986, 0.5855], ["N", 0.501, 0.838, 0.5872], ["N", 0.5016, 0.3334, 0.5869], ["N", 0.667, 0.6699, 0.5877], ["N", 0.836, 0.9991, 0.5872], ["N", 0.6754, 0.1739, 0.5879], ["N", 0.8356, 0.5027, 0.5887], ["N", 0.0033, 0.8349, 0.5864], ["N", 0.005, 0.3361, 0.5859], ["Ga", 0.1654, 0.6658, 0.5447], ["Ga", 0.3331, 0.0001, 0.5449], ["Ga", 0.1665, 0.1662, 0.545], ["Ga", 0.3338, 0.499, 0.5442], ["Ga", 0.5012, 0.8347, 0.545], ["Ga", 0.5003, 0.3334, 0.5451], ["Ga", 0.6667, 0.6676, 0.5456], ["Ga", 0.8338, 0.9996, 0.5455], ["Ga", 0.6686, 0.1685, 0.5454], ["Ga", 0.8337, 0.5002, 0.5459], ["Ga", 0.0003, 0.8338, 0.5449], ["Ga", 0.0007, 0.3339, 0.5447], ["N", 0.0, 0.5, 0.5311], ["N", 0.1667, 0.8333, 0.5311], ["N", 0.0, 0.0, 0.5311], ["N", 0.1667, 0.3333, 0.5311], ["N", 0.3333, 0.6667, 0.5311], ["N", 0.3333, 0.1667, 0.5311], ["N", 0.5, 0.5, 0.5311], ["N", 0.6667, 0.8333, 0.5311], ["N", 0.5, 0.0, 0.5311], ["N", 0.6667, 0.3333, 0.5311], ["N", 0.8333, 0.6667, 0.5311], ["N", 0.8333, 0.1667, 0.5311], ["Ga", 0.0, 0.5, 0.4892], ["Ga", 0.1667, 0.8333, 0.4892], ["Ga", 0.0, 0.0, 0.4892], ["Ga", 0.1667, 0.3333, 0.4892], ["Ga", 0.3333, 0.6667, 0.4892], ["Ga", 0.3333, 0.1667, 0.4892], ["Ga", 0.5, 0.5, 0.4892], ["Ga", 0.6667, 0.8333, 0.4892], ["Ga", 0.5, 0.0, 0.4892], ["Ga", 0.6667, 0.3333, 0.4892], ["Ga", 0.8333, 0.6667, 0.4892], ["Ga", 0.8333, 0.1667, 0.4892], ["N", 0.1667, 0.6667, 0.4756], ["N", 0.3333, 1.0, 0.4756], ["N", 0.1667, 0.1667, 0.4756], ["N", 0.3333, 0.5, 0.4756], ["N", 0.5, 0.8333, 0.4756], ["N", 0.5, 0.3333, 0.4756], ["N", 0.6667, 0.6667, 0.4756], ["N", 0.8333, 1.0, 0.4756], ["N", 0.6667, 0.1667, 0.4756], ["N", 0.8333, 0.5, 0.4756], ["N", 0.0, 0.8333, 0.4756], ["N", 1.0, 0.3333, 0.4756], ["Ga", 0.1667, 0.6667, 0.4337], ["Ga", 0.3333, 1.0, 0.4337], ["Ga", 0.1667, 0.1667, 0.4337], ["Ga", 0.3333, 0.5, 0.4337], ["Ga", 0.5, 0.8333, 0.4337], ["Ga", 0.5, 0.3333, 0.4337], ["Ga", 0.6667, 0.6667, 0.4337], ["Ga", 0.8333, 1.0, 0.4337], ["Ga", 0.6667, 0.1667, 0.4337], ["Ga", 0.8333, 0.5, 0.4337], ["Ga", 0.0, 0.8333, 0.4337], ["Ga", 1.0, 0.3333, 0.4337], ["N", 0.0, 0.5, 0.42], ["N", 0.1667, 0.8333, 0.42], ["N", 0.0, 0.0, 0.42], ["N", 0.1667, 0.3333, 0.42], ["N", 0.3333, 0.6667, 0.42], ["N", 0.3333, 0.1667, 0.42], ["N", 0.5, 0.5, 0.42], ["N", 0.6667, 0.8333, 0.42], ["N", 0.5, 0.0, 0.42], ["N", 0.6667, 0.3333, 0.42], ["N", 0.8333, 0.6667, 0.42], ["N", 0.8333, 0.1667, 0.42], ["Ga", 0.0, 0.5, 0.3781], ["Ga", 0.1667, 0.8333, 0.3781], ["Ga", 0.0, 0.0, 0.3781], ["Ga", 0.1667, 0.3333, 0.3781], ["Ga", 0.3333, 0.6667, 0.3781], ["Ga", 0.3333, 0.1667, 0.3781], ["Ga", 0.5, 0.5, 0.3781], ["Ga", 0.6667, 0.8333, 0.3781], ["Ga", 0.5, 0.0, 0.3781], ["Ga", 0.6667, 0.3333, 0.3781], ["Ga", 0.8333, 0.6667, 0.3781], ["Ga", 0.8333, 0.1667, 0.3781], ["N", 0.1667, 0.6667, 0.3644], ["N", 0.3333, 1.0, 0.3644], ["N", 0.1667, 0.1667, 0.3644], ["N", 0.3333, 0.5, 0.3644], ["N", 0.5, 0.8333, 0.3644], ["N", 0.5, 0.3333, 0.3644], ["N", 0.6667, 0.6667, 0.3644], ["N", 0.8333, 1.0, 0.3644], ["N", 0.6667, 0.1667, 0.3644], ["N", 0.8333, 0.5, 0.3644], ["N", 0.0, 0.8333, 0.3644], ["N", 1.0, 0.3333, 0.3644], ["H", 0.3333, 1.0, 0.3426], ["H", 0.1667, 0.1667, 0.3426], ["H", 0.3333, 0.5, 0.3426], ["H", 0.5, 0.8333, 0.3426], ["H", 0.6667, 0.6667, 0.3426], ["H", 0.6667, 0.1667, 0.3426], ["H", 0.8333, 0.5, 0.3426], ["H", 0.0, 0.8333, 0.3426], ["H", 1.0, 0.3333, 0.3426], ["Ga", 0.9972, 0.4963, 0.0005], ["Ga", 0.1649, 0.8298, 0.9996], ["Ga", 0.9973, 0.9954, 0.9994], ["Ga", 0.1592, 0.3281, 0.9981], ["Ga", 0.3306, 0.6658, 0.0001], ["Ga", 0.3297, 0.1638, 0.0002], ["Ga", 0.498, 0.4948, 0.9985], ["Ga", 0.6603, 0.8325, 0.001], ["Ga", 0.4987, 0.9987, 0.0006], ["Ga", 0.6627, 0.3291, 0.0011], ["Ga", 0.8336, 0.6597, 0.0009], ["Ga", 0.8311, 0.1663, 0.9991], ["N", 0.1636, 0.6641, 0.0137], ["N", 0.331, 0.9974, 0.0136], ["N", 0.1627, 0.1641, 0.0132], ["N", 0.3305, 0.4965, 0.0117], ["N", 0.495, 0.8309, 0.0148], ["N", 0.4959, 0.3295, 0.0139], ["N", 0.6651, 0.6645, 0.0126], ["N", 0.8317, 0.9985, 0.0126], ["N", 0.6651, 0.1642, 0.0143], ["N", 0.8303, 0.4933, 0.0147], ["N", 0.9983, 0.8294, 0.0138], ["N", 0.9969, 0.3309, 0.014], ["Ga", 0.1662, 0.6666, 0.0555], ["Ga", 0.3331, 0.9997, 0.0553], ["Ga", 0.1661, 0.1667, 0.055], ["Ga", 0.3327, 0.4991, 0.0545], ["Ga", 0.4991, 0.8332, 0.056], ["Ga", 0.4994, 0.3328, 0.0555], ["Ga", 0.6663, 0.6661, 0.055], ["Ga", 0.8337, 0.0005, 0.055], ["Ga", 0.6669, 0.1665, 0.0556], ["Ga", 0.8332, 0.4989, 0.0559], ["Ga", 0.0001, 0.8331, 0.0554], ["Ga", 0.9996, 0.3329, 0.0553], ["N", 0.0, 0.5, 0.0693], ["N", 0.1667, 0.8333, 0.0693], ["N", 0.0, 0.0, 0.0693], ["N", 0.1667, 0.3333, 0.0693], ["N", 0.3333, 0.6667, 0.0693], ["N", 0.3333, 0.1667, 0.0693], ["N", 0.5, 0.5, 0.0693], ["N", 0.6667, 0.8333, 0.0693], ["N", 0.5, 0.0, 0.0693], ["N", 0.6667, 0.3333, 0.0693], ["N", 0.8333, 0.6667, 0.0693], ["N", 0.8333, 0.1667, 0.0693], ["Ga", 0.0, 0.5, 0.1112], ["Ga", 0.1667, 0.8333, 0.1112], ["Ga", 0.0, 0.0, 0.1112], ["Ga", 0.1667, 0.3333, 0.1112], ["Ga", 0.3333, 0.6667, 0.1112], ["Ga", 0.3333, 0.1667, 0.1112], ["Ga", 0.5, 0.5, 0.1112], ["Ga", 0.6667, 0.8333, 0.1112], ["Ga", 0.5, 0.0, 0.1112], ["Ga", 0.6667, 0.3333, 0.1112], ["Ga", 0.8333, 0.6667, 0.1112], ["Ga", 0.8333, 0.1667, 0.1112], ["N", 0.1667, 0.6667, 0.1249], ["N", 0.3333, 1.0, 0.1249], ["N", 0.1667, 0.1667, 0.1249], ["N", 0.3333, 0.5, 0.1249], ["N", 0.5, 0.8333, 0.1249], ["N", 0.5, 0.3333, 0.1249], ["N", 0.6667, 0.6667, 0.1249], ["N", 0.8333, 1.0, 0.1249], ["N", 0.6667, 0.1667, 0.1249], ["N", 0.8333, 0.5, 0.1249], ["N", 0.0, 0.8333, 0.1249], ["N", 1.0, 0.3333, 0.1249], ["Ga", 0.1667, 0.6667, 0.1667], ["Ga", 0.3333, 1.0, 0.1667], ["Ga", 0.1667, 0.1667, 0.1667], ["Ga", 0.3333, 0.5, 0.1667], ["Ga", 0.5, 0.8333, 0.1667], ["Ga", 0.5, 0.3333, 0.1667], ["Ga", 0.6667, 0.6667, 0.1667], ["Ga", 0.8333, 1.0, 0.1667], ["Ga", 0.6667, 0.1667, 0.1667], ["Ga", 0.8333, 0.5, 0.1667], ["Ga", 0.0, 0.8333, 0.1667], ["Ga", 1.0, 0.3333, 0.1667], ["N", 0.0, 0.5, 0.1804], ["N", 0.1667, 0.8333, 0.1804], ["N", 0.0, 0.0, 0.1804], ["N", 0.1667, 0.3333, 0.1804], ["N", 0.3333, 0.6667, 0.1804], ["N", 0.3333, 0.1667, 0.1804], ["N", 0.5, 0.5, 0.1804], ["N", 0.6667, 0.8333, 0.1804], ["N", 0.5, 0.0, 0.1804], ["N", 0.6667, 0.3333, 0.1804], ["N", 0.8333, 0.6667, 0.1804], ["N", 0.8333, 0.1667, 0.1804], ["Ga", 0.0, 0.5, 0.2223], ["Ga", 0.1667, 0.8333, 0.2223], ["Ga", 0.0, 0.0, 0.2223], ["Ga", 0.1667, 0.3333, 0.2223], ["Ga", 0.3333, 0.6667, 0.2223], ["Ga", 0.3333, 0.1667, 0.2223], ["Ga", 0.5, 0.5, 0.2223], ["Ga", 0.6667, 0.8333, 0.2223], ["Ga", 0.5, 0.0, 0.2223], ["Ga", 0.6667, 0.3333, 0.2223], ["Ga", 0.8333, 0.6667, 0.2223], ["Ga", 0.8333, 0.1667, 0.2223], ["N", 0.1667, 0.6667, 0.236], ["N", 0.3333, 1.0, 0.236], ["N", 0.1667, 0.1667, 0.236], ["N", 0.3333, 0.5, 0.236], ["N", 0.5, 0.8333, 0.236], ["N", 0.5, 0.3333, 0.236], ["N", 0.6667, 0.6667, 0.236], ["N", 0.8333, 1.0, 0.236], ["N", 0.6667, 0.1667, 0.236], ["N", 0.8333, 0.5, 0.236], ["N", 0.0, 0.8333, 0.236], ["N", 1.0, 0.3333, 0.236], ["H", 0.3333, 1.0, 0.2578], ["H", 0.1667, 0.1667, 0.2578], ["H", 0.3333, 0.5, 0.2578], ["H", 0.5, 0.8333, 0.2578], ["H", 0.6667, 0.6667, 0.2578], ["H", 0.6667, 0.1667, 0.2578], ["H", 0.8333, 0.5, 0.2578], ["H", 0.0, 0.8333, 0.2578], ["H", 1.0, 0.3333, 0.2578], ["La", 0.9773, 0.7513, 0.8712], ["La", 0.7814, 0.0065, 0.8789], ["O", 0.6857, 0.2516, 0.7599], ["O", 0.7692, 0.5551, 0.7592], ["O", 0.6846, 0.4888, 0.9174], ["O", 0.1362, 0.2966, 0.8033], ["O", 0.8709, 0.2502, 0.6892], ["O", 0.3897, 0.6182, 0.7984], ["O", 0.6124, 0.0025, 0.9135], ["O", 0.4344, 0.7367, 0.8505], ["Ti", 0.7836, 0.3861, 0.8377], ["Ti", 0.9908, 0.3054, 0.9345], ["O", 0.236, 0.0331, 0.805], ["O", 0.6883, 0.8708, 0.8281], ["O", 0.9476, 0.9188, 0.7816], ["O", 0.8795, 0.7774, 0.8288], ["O", 0.001, 0.6436, 0.916], ["O", 0.3277, 0.6937, 0.9608], ["O", 0.0305, 0.7414, 0.7817], ["Ti", 0.3066, 0.5369, 0.7181], ["O", 0.4112, 0.1339, 0.7394], ["La", 0.4237, 0.9965, 0.8798], ["O", 0.0059, 0.9702, 0.9601], ["O", 0.1646, 0.8818, 0.7401], ["O", 0.8232, 0.5061, 0.8067], ["O", 0.1189, 0.9701, 0.6867], ["Ti", 0.5071, 0.182, 0.6613], ["O", 0.4793, 0.6458, 0.7446], ["O", 0.5228, 0.1882, 0.9166], ["Ti", 0.4912, 0.8306, 0.9377], ["Ti", 0.8536, 0.5015, 0.936], ["O", 0.7997, 0.453, 0.7078], ["O", 0.6383, 0.3404, 0.6425], ["O", 0.3335, 0.164, 0.6401], ["O", 0.1142, 0.3062, 0.9601], ["O", 0.8349, 0.6273, 0.9623], ["La", 0.3438, 0.5396, 0.8838], ["O", 0.3199, 0.7927, 0.9133], ["O", 0.3333, 0.6413, 0.6362], ["Ti", 0.2557, 0.1952, 0.8862], ["O", 0.4934, 0.373, 0.7724], ["O", 0.6162, 0.8938, 0.7008], ["O", 0.5084, 0.0422, 0.6391], ["O", 0.3373, 0.1997, 0.6941], ["Ti", 0.13, 0.9541, 0.7749], ["O", 0.9584, 0.0906, 0.8417], ["O", 0.0018, 0.5036, 0.9605], ["Ti", 0.3782, 0.2743, 0.7374], ["O", 0.5984, 0.1925, 0.6927], ["O", 0.3491, 0.8219, 0.7978], ["O", 0.176, 0.0172, 0.9049], ["Ti", 0.5467, 0.6722, 0.8207], ["O", 0.536, 0.445, 0.7203], ["O", 0.339, 0.9173, 0.6939], ["O", 0.4929, 0.5229, 0.8419], ["O", 0.5631, 0.8927, 0.7622], ["Ti", 0.017, 0.3378, 0.6628], ["La", 0.6995, 0.5512, 0.6785], ["La", 0.0086, 0.6248, 0.7345], ["O", 0.5231, 0.72, 0.9126], ["O", 0.5212, 0.0055, 0.9614], ["La", 0.4531, 0.8381, 0.6661], ["O", 0.945, 0.3749, 0.7398], ["O", 0.9695, 0.1898, 0.9065], ["O", 0.605, 0.2767, 0.8153], ["Ti", 0.3911, 0.7322, 0.7688], ["O", 0.7252, 0.7259, 0.7243], ["O", 0.6523, 0.3185, 0.9612], ["Ti", 0.2793, 0.7033, 0.8314], ["O", 0.8995, 0.1797, 0.6381], ["O", 0.1826, 0.4751, 0.6859], ["O", 0.0732, 0.1933, 0.6834], ["O", 0.6119, 0.0629, 0.8525], ["O", 0.8318, 0.0814, 0.7907], ["O", 0.3127, 0.1472, 0.9603], ["Ti", 0.0234, 0.8148, 0.6592], ["La", 0.6116, 0.0516, 0.8032], ["O", 0.0238, 0.9907, 0.6412], ["Ti", 0.6543, 0.1618, 0.9376], ["La", 0.3423, 0.2682, 0.8161], ["Ti", 0.6734, 0.8659, 0.7338], ["O", 0.8426, 0.0168, 0.7297], ["O", 0.2148, 0.7924, 0.853], ["Ti", 0.2751, 0.0059, 0.713], ["O", 0.4914, 0.4995, 0.6405], ["O", 0.0029, 0.4628, 0.6407], ["La", 0.0202, 0.2114, 0.7542], ["O", 0.1891, 0.338, 0.6394], ["O", 0.628, 0.8254, 0.962], ["Ti", 0.1711, 0.6554, 0.9336], ["O", 0.8231, 0.3306, 0.9205], ["O", 0.5109, 0.473, 0.9595], ["O", 0.8403, 0.8331, 0.8927], ["O", 0.1581, 0.8082, 0.6392], ["Ti", 0.8586, 0.6942, 0.7948], ["O", 0.9533, 0.7018, 0.6897], ["O", 0.6607, 0.6684, 0.7892], ["Ti", 0.7792, 0.2934, 0.7183], ["Ti", 0.3405, 0.5057, 0.656], ["Ti", 0.0684, 0.3126, 0.8362], ["Ti", 0.6679, 0.3765, 0.7799], ["Ti", 0.1845, 0.139, 0.6671], ["O", 0.8216, 0.1814, 0.9599], ["Ti", 0.8661, 0.9681, 0.8127], ["O", 0.6617, 0.8659, 0.6413], ["O", 0.2033, 0.2947, 0.8615], ["O", 0.8945, 0.3077, 0.8343], ["Ti", 0.5255, 0.3528, 0.9338], ["O", 0.379, 0.3409, 0.9076], ["O", 0.1706, 0.8386, 0.9593], ["La", 0.8388, 0.0122, 0.6746], ["O", 0.4412, 0.6055, 0.6879], ["O", 0.8308, 0.507, 0.8645], ["O", 0.1734, 0.5111, 0.8429], ["O", 0.1955, 0.1398, 0.7568], ["La", 0.7245, 0.719, 0.9333], ["O", 0.2608, 0.3739, 0.7337], ["O", 0.8466, 0.7006, 0.6402], ["O", 0.3558, 0.1655, 0.861], ["Ti", 0.6119, 0.5812, 0.7482], ["O", 0.2482, 0.6438, 0.7406], ["O", 0.1496, 0.4987, 0.9164], ["Ti", 0.1656, 0.9925, 0.9447]]}, "definitions": "The barrier for holes is the channel's valence edge less the insulator's, and that for electrons is the insulator's conduction edge less the channel's. By our own rule, the glass's valence edge passes over one filled level for every 20 anions, which in oxides usually puts it 0.2 to 0.7 eV under the highest, and with nitrogen can put it further. Its conduction edge passes over up to as many empty levels that are spread over fewer than ten atoms.", "run_times": ["r²SCAN and HSE06 on the channel's crystal (4 atoms): 11 s on 16 vCPUs (Intel Xeon).", "melt, quench and vibrations of the glass with PET-MAD, 6 runs (97 atoms): 1,391 to 2,574 s each on 4 vCPUs (AMD EPYC, Intel Xeon).", "r²SCAN relaxation of the glass in the DFT code, 6 runs (97 atoms): 139 to 538 s each on 16 vCPUs (AMD EPYC, Intel Xeon).", "levels of the glass in the DFT code, once with HSE06 and twice with dielectric-dependent PBE0, 6 runs (97 atoms): 231 to 970 s each on 16 vCPUs (AMD EPYC, Intel Xeon).", "melt and quench of the insulator on the channel with PET-MAD, 10 runs (291 atoms): 778 to 7,437 s each on 16 vCPUs (AMD EPYC, Intel Xeon).", "r²SCAN relaxation of the stack in the DFT code, 10 runs (381 atoms): 522 to 970 s each on 16 vCPUs (AMD EPYC, Intel Xeon)."]}